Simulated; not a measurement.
{"material": "amorphous SiO₂/largely crystalline HfO₂ with an oxide layer of 75% Tl and 25% Lu", "family": "dipole layers between amorphous silica and largely crystalline hafnia", "design": {"dopant": "Tl", "codopant": "Lu", "share": 25}, "added_cations_1e14_per_cm2": {"Lu": 1.81, "Tl": 5.44}, "method": "Learned potentials made this structure. NEP89 quenched the two films, and PET-MAD relaxed them, and then, with every mass set to 25 u, melted the middle of the stack at 5000 K, held it at 3200 K for 4.5 ps, cooled it to 1400 K in 9 ps and then to 100 K, and relaxed it. r²SCAN at 500 eV (PAW, Γ point, dipole correction) then relaxed it for up to 12 steps, towards 0.12 eV/Å. Atoms tagged 0 stayed where the potentials put them, and those tagged 2 moved as one body. The undoped stacks' and crystalline oxides' values were calculated beforehand in the DFT code, with the same PAW files. A threshold shift is the vacuum step of a blank, which is the same stack with a layer of HfO₂, less this stack's.", "check_against_measurements": "This method missed its check: for six elements, differences between mean shifts were 0.32 V off, where 0.25 was allowed and predicting no change gives 0.44. That supports a large change's direction, and not its size. The other quantities are unchecked. No measured shift was compared for Lu. No measured shift was compared for Tl.", "limits": "There is no silicon channel, gate metal or fixed charge, and the layer was put at the interface by hand. The potentials have no explicit long-range electrostatics. PET-MAD's energies favour large dipoles more than r²SCAN's do, so it probably exaggerates differences between layers. The slab's free faces can set its gap. The melt's height is fixed by an assumed volume for each oxide, which the added thickness mostly repeats.", "note": "This is one small glass. Its step scatters from glass to glass by 0.6 to 1.2 V, depending on the layer, so only the mean of many is a prediction. A state's shares are as the DFT code divides it among the atoms, and another division would give other shares.", "zero_of_the_shifts": "The blank only adds HfO₂ to HfO₂, which should shift nothing, yet its vacuum step lies 0.26 ± 0.05 V from that of the stack with no layer, for an unknown cause. So the zero of these shifts is unsure by about that much, and those from the blank were mostly more negative than the measured ones.", "threshold_shift_of_all_cells_V": {"mean": -0.872, "standard_error": 0.071, "cells": 125, "mean_from_the_stack_with_no_layer": -0.607}, "r2SCAN": {"vacuum_step_hafnia_less_silica_eV": -0.737, "slab_gap_eV": 2.938, "highest_filled_state_shares": {"O": 0.62, "Si": 0.0, "Hf": 0.06, "Tl": 0.31, "Lu": 0.0}, "lowest_empty_state_shares": {"O": 0.32, "Si": 0.02, "Hf": 0.04, "Tl": 0.61, "Lu": 0.01}, "threshold_shift_V": -1.649, "largest_force_left_eV_per_angstrom": 0.261, "dopants": {"Lu": {"effective_coordination_number": 4.45, "oxygen_bond_angstrom": 2.161, "share_of_its_oxygens_on_Si": 0.33, "share_of_its_oxygens_on_Hf": 0.67}, "Tl": {"effective_coordination_number": 5.6, "oxygen_bond_angstrom": 2.781, "share_of_its_oxygens_on_Si": 0.48, "share_of_its_oxygens_on_Hf": 0.61}}, "Si_O_Si_bridges": 45, "oxygens_on_one_Si": 7, "O_O_bonds": 0}, "structure_from_the_learned_potentials": {"cell_angstrom": [10.5, 10.5, 29.0], "elements": "O Si Si Si O O O Si O O O Si Si O Si O Si Si Si O Si O O Si O O O Si Si O O O O O Si O O Si O O Si O O O O Si O O Si O O O O Si O Si O O O Si Si O O Si O O O O O O O O Hf O O Hf O O O O Hf O O Hf Hf O Hf O O O Hf O Hf O O O O O Hf O Hf O O O Hf O O Hf O O Hf Hf O O Hf O O O O Hf Hf O O O O Hf O Hf O O Hf O O O Hf O O O Hf O Hf O O Hf O O O Tl O Lu Tl Tl Tl O Lu O Tl Tl", "tags": "11100011111001000110111001011001110001011000001100101011000001110010000121212211121221122211111221212111221211112122221122111122221211222222112111111111111111", "positions_angstrom": [[3.701, 3.294, 12.276], [4.348, 4.5, 11.407], [6.696, 6.994, 9.149], [1.159, 3.825, 5.977], [6.919, 7.622, 5.993], [6.469, 1.469, 6.214], [10.371, 4.182, 9.941], [10.244, 4.455, 11.533], [10.283, 0.717, 13.275], [9.728, 1.788, 15.699], [4.304, 9.277, 11.035], [8.874, 3.632, 6.303], [10.361, 4.846, 8.478], [4.907, 1.1, 12.985], [3.841, 4.795, 5.781], [1.033, 4.197, 7.564], [7.846, 0.888, 6.892], [7.922, 0.951, 10.029], [3.312, 10.184, 10.118], [4.77, 3.497, 5.382], [7.379, 4.219, 10.676], [0.848, 1.388, 10.675], [3.973, 9.87, 14.642], [8.081, 8.376, 6.877], [1.217, 0.791, 8.214], [0.518, 5.707, 12.122], [1.856, 8.238, 7.395], [5.342, 10.344, 13.946], [0.462, 0.055, 9.574], [8.982, 2.022, 6.596], [10.392, 9.069, 8.847], [6.003, 4.331, 11.547], [6.325, 7.781, 10.576], [8.594, 4.634, 11.716], [2.26, 1.358, 7.111], [3.602, 4.779, 7.38], [3.718, 9.927, 8.605], [10.307, 0.44, 14.926], [2.317, 4.683, 5.189], [7.653, 2.61, 10.316], [3.644, 1.704, 12.178], [7.567, 8.204, 8.436], [1.594, 2.268, 5.963], [10.159, 4.002, 5.351], [4.715, 6.122, 5.46], [6.066, 3.047, 6.265], [3.846, 5.82, 12.168], [6.772, 0.029, 10.785], [0.318, 7.854, 7.87], [0.245, 6.421, 8.644], [1.786, 9.706, 10.349], [8.157, 9.908, 6.336], [2.213, 1.322, 12.875], [4.162, 3.597, 8.323], [0.146, 3.145, 12.432], [5.915, 9.228, 11.256], [7.372, 3.883, 5.741], [3.384, 2.216, 7.924], [7.768, 0.681, 8.477], [3.17, 9.232, 7.228], [5.41, 7.195, 6.469], [4.056, 4.152, 9.839], [7.296, 5.52, 9.639], [0.704, 1.622, 12.237], [5.585, 6.609, 7.984], [2.811, 0.039, 6.335], [3.662, 1.188, 10.641], [9.612, 7.793, 6.75], [8.996, 4.578, 7.625], [4.389, 8.449, 6.537], [5.712, 3.369, 7.837], [6.002, 9.19, 12.909], [4.28, 10.344, 23.382], [1.365, 4.483, 15.153], [5.753, 10.346, 21.998], [7.766, 0.886, 16.364], [2.988, 8.602, 23.755], [8.273, 6.844, 21.803], [4.636, 8.701, 17.043], [1.109, 8.533, 17.498], [2.804, 9.326, 16.27], [8.276, 3.345, 21.804], [8.553, 8.221, 18.01], [4.281, 3.345, 23.385], [6.865, 5.098, 22.289], [4.29, 4.684, 20.092], [0.124, 4.282, 16.585], [5.748, 6.846, 21.995], [0.182, 1.594, 23.806], [0.181, 8.596, 23.808], [5.717, 3.246, 19.646], [2.273, 8.368, 19.966], [1.272, 10.256, 19.148], [9.975, 0.415, 18.663], [1.688, 5.344, 20.115], [3.027, 10.346, 21.797], [5.428, 8.594, 23.811], [10.318, 8.617, 19.921], [9.533, 3.345, 23.386], [6.915, 8.729, 20.073], [1.614, 5.099, 22.284], [1.756, 1.553, 20.126], [8.721, 4.61, 15.931], [1.303, 3.441, 17.955], [1.618, 1.597, 22.282], [0.497, 6.848, 21.993], [5.262, 6.964, 18.848], [6.868, 1.595, 22.291], [6.631, 1.632, 20.213], [10.485, 6.074, 17.492], [8.668, 9.689, 19.568], [0.873, 7.071, 19.015], [5.753, 3.346, 21.998], [4.964, 4.774, 16.27], [1.617, 8.598, 22.281], [0.502, 10.347, 21.992], [0.179, 5.096, 23.808], [5.426, 5.096, 23.811], [2.57, 0.158, 17.713], [2.472, 3.366, 19.533], [9.53, 6.846, 23.385], [8.279, 10.339, 21.805], [2.798, 6.435, 18.108], [7.206, 10.346, 17.917], [3.049, 7.264, 15.373], [6.94, 4.681, 16.845], [3.025, 3.348, 21.801], [9.535, 10.343, 23.384], [8.239, 5.098, 23.759], [8.242, 1.598, 23.76], [6.525, 8.316, 18.041], [2.985, 5.101, 23.754], [6.55, 6.789, 16.632], [6.925, 2.63, 16.646], [6.866, 8.596, 22.288], [3.021, 6.855, 21.799], [0.5, 3.348, 21.993], [2.989, 1.598, 23.754], [4.278, 6.847, 23.383], [5.429, 1.595, 23.811], [3.704, 6.547, 19.908], [6.952, 4.486, 18.784], [8.239, 8.595, 23.761], [4.335, 6.616, 16.785], [9.366, 0.295, 10.297], [4.122, 2.578, 18.682], [1.226, 10.242, 15.248], [9.389, 7.691, 12.439], [9.133, 9.892, 15.423], [1.766, 6.048, 13.893], [2.086, 9.034, 12.963], [5.834, 6.47, 13.469], [8.087, 3.054, 13.912], [6.472, 0.31, 14.982], [9.911, 7.987, 16.299], [0.162, 7.269, 14.473], [3.589, 2.612, 16.058], [4.646, 10.457, 19.602]]}, "structure_after_r2SCAN": {"cell_angstrom": [10.5, 10.5, 29.0], "elements": "O Si Si Si O O O Si O O O Si Si O Si O Si Si Si O Si O O Si O O O Si Si O O O O O Si O O Si O O Si O O O O Si O O Si O O O O Si O Si O O O Si Si O O Si O O O O O O O O Hf O O Hf O O O O Hf O O Hf Hf O Hf O O O Hf O Hf O O O O O Hf O Hf O O O Hf O O Hf O O Hf Hf O O Hf O O O O Hf Hf O O O O Hf O Hf O O Hf O O O Hf O O O Hf O Hf O O Hf O O O Tl O Lu Tl Tl Tl O Lu O Tl Tl", "tags": "11100011111001000110111001011001110001011000001100101011000001110010000121212211121221122211111221212111221211112122221122111122221211222222112111111111111111", "positions_angstrom": [[3.892, 3.169, 12.327], [4.4, 4.4, 11.402], [6.732, 6.955, 9.123], [1.159, 3.825, 5.977], [6.919, 7.622, 5.993], [6.469, 1.469, 6.214], [10.316, 4.03, 9.86], [10.252, 4.202, 11.47], [10.468, 0.376, 13.25], [10.085, 1.279, 15.728], [4.41, 9.194, 10.997], [8.874, 3.632, 6.303], [10.361, 4.846, 8.478], [4.99, 0.921, 13.058], [3.841, 4.795, 5.781], [1.033, 4.197, 7.564], [7.846, 0.888, 6.892], [7.968, 0.948, 10.014], [3.366, 10.111, 10.138], [4.77, 3.497, 5.382], [7.422, 4.198, 10.643], [1.01, 1.251, 10.704], [4.251, 9.438, 14.56], [8.081, 8.376, 6.877], [1.217, 0.791, 8.214], [0.691, 5.363, 11.966], [1.856, 8.238, 7.395], [5.54, 10.138, 13.922], [0.521, 0.022, 9.571], [8.982, 2.022, 6.596], [10.392, 9.069, 8.847], [6.049, 4.345, 11.496], [6.393, 7.702, 10.556], [8.636, 4.549, 11.707], [2.26, 1.358, 7.111], [3.602, 4.779, 7.38], [3.718, 9.927, 8.605], [10.582, -0.053, 14.868], [2.317, 4.683, 5.189], [7.661, 2.587, 10.301], [3.748, 1.579, 12.249], [7.567, 8.204, 8.436], [1.594, 2.268, 5.963], [10.159, 4.002, 5.351], [4.715, 6.122, 5.46], [6.066, 3.047, 6.265], [3.798, 5.678, 12.143], [6.838, -0.007, 10.75], [0.318, 7.854, 7.87], [0.245, 6.421, 8.644], [1.845, 9.582, 10.314], [8.157, 9.908, 6.336], [2.305, 1.272, 12.936], [4.162, 3.597, 8.323], [0.019, 2.859, 12.379], [6.027, 9.165, 11.2], [7.372, 3.883, 5.741], [3.384, 2.216, 7.924], [7.768, 0.681, 8.477], [3.17, 9.232, 7.228], [5.41, 7.195, 6.469], [4.042, 4.076, 9.852], [7.366, 5.492, 9.596], [0.799, 1.411, 12.268], [5.585, 6.609, 7.984], [2.811, 0.039, 6.335], [3.742, 1.09, 10.704], [9.612, 7.793, 6.75], [8.996, 4.578, 7.625], [4.389, 8.449, 6.537], [5.712, 3.369, 7.837], [6.224, 9.09, 12.825], [4.698, 9.356, 23.036], [1.503, 3.82, 14.87], [6.17, 9.358, 21.651], [8.072, 0.325, 16.379], [3.405, 7.614, 23.408], [8.69, 5.856, 21.456], [4.907, 7.911, 16.75], [1.456, 7.713, 17.263], [3.091, 8.596, 16.043], [8.693, 2.357, 21.458], [8.772, 7.447, 17.656], [4.698, 2.357, 23.038], [7.282, 4.11, 21.942], [4.673, 3.642, 19.567], [0.39, 3.399, 16.339], [6.165, 5.858, 21.648], [0.599, 0.607, 23.459], [0.598, 7.608, 23.461], [6.281, 2.189, 19.102], [2.531, 7.453, 19.725], [1.537, 9.303, 18.897], [10.265, -0.463, 18.34], [2.092, 4.382, 19.784], [3.444, 9.358, 21.45], [5.846, 7.606, 23.464], [10.551, 7.698, 19.563], [9.95, 2.357, 23.039], [7.258, 7.782, 19.766], [2.031, 4.112, 21.937], [2.091, 0.599, 19.809], [8.895, 3.754, 15.842], [1.779, 2.627, 17.591], [2.035, 0.609, 21.935], [0.914, 5.86, 21.646], [5.531, 6.089, 18.477], [7.285, 0.607, 21.944], [7.167, 0.634, 19.859], [10.727, 5.253, 17.236], [8.944, 8.865, 19.297], [1.189, 6.128, 18.768], [6.17, 2.358, 21.651], [5.357, 3.98, 16.217], [2.034, 7.61, 21.934], [0.919, 9.359, 21.645], [0.596, 4.109, 23.461], [5.843, 4.108, 23.464], [2.897, -0.686, 17.539], [2.916, 2.365, 19.216], [9.948, 5.858, 23.038], [8.696, 9.351, 21.458], [3.078, 5.594, 17.794], [7.454, 9.548, 17.656], [3.364, 6.565, 15.084], [7.279, 4.119, 16.907], [3.442, 2.36, 21.454], [9.952, 9.355, 23.037], [8.656, 4.11, 23.412], [8.659, 0.61, 23.413], [6.769, 7.546, 17.776], [3.402, 4.113, 23.408], [6.841, 6.07, 16.314], [7.164, 1.934, 17.179], [7.283, 7.608, 21.941], [3.438, 5.867, 21.452], [0.917, 2.36, 21.646], [3.406, 0.61, 23.407], [4.695, 5.859, 23.036], [5.846, 0.607, 23.464], [4.056, 5.478, 19.576], [7.363, 3.895, 18.857], [8.656, 7.607, 23.414], [4.607, 5.823, 16.51], [9.437, 0.364, 10.268], [4.514, 1.451, 18.431], [1.47, 9.665, 15.109], [9.656, 7.419, 12.28], [9.377, 9.411, 15.306], [2.0, 5.468, 13.703], [2.286, 8.577, 12.759], [5.899, 6.504, 13.434], [8.089, 2.602, 13.716], [6.7, 0.114, 14.94], [10.231, 7.387, 16.108], [0.465, 6.81, 14.249], [3.771, 1.863, 15.915], [4.898, 9.505, 19.326]]}, "run_times": ["melt and quench of 2 cells with the learned potential PET-MAD, 64 runs (158 atoms): 1,978 to 5,809 s each on 4 vCPUs (AMD EPYC, Intel Xeon).", "r²SCAN relaxation, 126 runs (158 atoms): 113 to 1,008 s each on 16 vCPUs (AMD EPYC, Intel Xeon).", "HSE06 single point, 3 runs (158 atoms): 393 to 486 s each on 16 vCPUs (AMD EPYC)."]}